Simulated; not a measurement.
{"formula": "K3BiO3", "space_group": "I-43m", "property": "large polarons", "method": {"name": "r²SCAN, by Fröhlich's model and Feynman's solution of it, from the band masses, the Born charges and the vibrations at Γ", "program": "dft", "known_error": "In our tests on six simple semiconductors and halides, the electrons' coupling lay within 20% of the value that follows from measurements in five (listed by Devreese, arXiv:cond-mat/0004497) and was half of it in CuCl (whose measured phonon we took from memory), and holes, edges of d or f bands and compounds of Pb, Bi or Po weren't tested."}, "notes": ["Spin–orbit coupling is left out. Where an edge is made of the levels of Bi, other than s levels, it can change that carrier's mass severalfold, and the other values change with the mass.", "Masses are in electron masses, at the polar phonons' energy from each band edge, and α is the Fröhlich coupling. The model leaves out short-range forces, which can trap a carrier whatever its α.", "The remaining notes are on the crystal's structure and ground state.", "With spin–orbit coupling a gap in r²SCAN is usually too narrow, so it needn't be nearer the real one than the gap without."], "caution": "The crystal's structure or ground state is in some doubt; see the notes after the results.", "values": {"electron_frohlich_coupling": 5.08, "electron_polaron_binding_meV": 203, "electron_polaron_mass_m_e": 7.9, "hole_frohlich_coupling": null, "hole_polaron_binding_meV": null, "hole_polaron_mass_m_e": null, "mean_longitudinal_polar_phonon_meV": 37}, "structure": {"cell": {"a": 10.69}, "sites": [["K", "24g", 0.1217, 0.1217, 0.3944], ["Bi", "8c", 0.3522, 0.3522, 0.3522], ["O", "24g", 0.1321, 0.1321, 0.6592]], "relaxed_in": "r²SCAN", "starting_structure": "a calculated one from the Materials Project"}, "ground_state": {"method": "r²SCAN", "program": "dft", "energy_above_hull_meV_per_atom": 0, "magnetic_order": "none"}, "notes_on_the_results": {"notes": ["ε∞ is 2.99 and ε₀ is 6.66, and 1/ε∞ − 1/ε₀, as a mean over directions, is 0.184. The longitudinal polar modes that screen most lie between 14 and 72 meV. One mean stands for them only roughly.", "Electrons, at P: the conductivity mass is 1.9, and α uses ⟨√m⟩² = 1.9, over 3 bands. Summed over the polar modes, α is 5.08, and with a mean phonon of 37 meV the length √(ħ/2mω) is 7.4 Å. The polaron is bound by 203 meV, and its mass is 7.9. The bands' mixing, which is left out, would make the polaron heavier.", "Holes, at N: their bands are flat in some direction, so they have no mass, and the model doesn't apply.", "The remaining notes are on the crystal's structure and ground state.", "Learned potentials relaxed some other structures of this formula and put them higher, and DFT didn't calculate them, so one may still be lower.", "Without spin–orbit coupling, a wide gap in r²SCAN of an oxide of Bi is typically within about 10% of the measured edge of absorption."]}, "run_times": {"this_property": ["r²SCAN DFPT Γ-point phonons, permittivity and Born charges with their ground state (28 atoms, 3×3×3 k-mesh, further k-points of its own for the field's response): 72 s on 16 vCPUs (AMD EPYC).", "r²SCAN single point with band energies, 2 runs (28 atoms, 3×3×3 k-mesh): 29 s (bands at 42 k-points) and 30 s (bands at 49 k-points) on 16 vCPUs (AMD EPYC).", "Together these used 35 vCPU-minutes."]}}